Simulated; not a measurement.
{"formula": "Ca2LaTaN4", "space_group": "Pmn2_1", "property": "lattice thermal conductivity", "of": {"temperature_K": 600}, "method": {"name": "the phonons' Boltzmann equation with three-phonon, four-phonon and isotope scattering, and wave-like tunnelling between branches, on forces from r²SCAN", "program": "The DFT code, phono3py 4.13 and FourPhonon 1.3, with our own scripts for the force constants", "known_error": "In our test of r²SCAN near 300 K on 44 crystals that are bonded in three dimensions, it lay typically 13% above single crystals' measured values and 50% above polycrystals', and one in ten was off by a factor of 2."}, "notes": ["The crystal is taken as perfectly ordered, and any mixing of its elements on one kind of site, as in a solid solution, would usually lower the conductivity, and greatly if their masses differ widely.", "The conductivity is a mean over directions, for the perfect lattice as it is at 0 K, whether or not that survives to this temperature.", "The force constants were fitted to the forces in 86 randomly displaced supercells, with Born charges found by perturbation theory with r²SCAN.", "The strongest bonds set the cubic forces' share, which says little of a loosely held atom.", "The carriers' medians are weighted by the heat that each mode carries, and that of the free path needn't be the product of the other two. These medians follow whichever modes still carry the heat, so more scattering can raise them.", "Branches are counted from the lowest at each wavevector.", "The phonons' mesh has 441 wavevectors, and a listed mode's share of the heat is that of all its equivalent wavevectors together. The modes nearest Γ also stand for the longer waves that the mesh misses, so their shares, and those of the lowest frequencies, depend on the mesh.", "Tunnelling between branches is in the conductivity, and is left out of the shares of the heat and of the medians.", "An element's sites are numbered in the order in which the structure lists them.", "Wavevectors q are in the reciprocal axes of the conventional cell.", "The values leave out spin–orbit coupling.", "The remaining notes are on the crystal's structure and ground state.", "The gap in r²SCAN is typically 20 to 30% too narrow, by our tests."], "structure": {"cell": {"a": 7.709, "b": 6.746, "c": 5.414}, "sites": [["Ca", "4b", 0.2468, 0.1661, 0], ["La", "2a", 0, 0.3498, 0.4983], ["Ta", "2a", 0, 0.6813, 0.0288], ["N", "2a", 0, 0.3929, 0.9641], ["N", "2a", 0, 0.6822, 0.3834], ["N", "4b", 0.2187, 0.8173, 0.9446]], "relaxed_in": "r²SCAN", "starting_structure": "a calculated one from the Alexandria database"}, "values": {"conductivity_W_per_m_K": 4.5, "conductivity_by_axis_W_per_m_K": {"a": 4.9, "b": 3.2, "c": 5.5}, "isotopically_pure_conductivity_W_per_m_K": 4.6, "conductivity_in_100_nm_grains_W_per_m_K": 3.2, "conductivity_by_axis_within_one_100_nm_grain_W_per_m_K": {"a": 3.5, "b": 2.1, "c": 4.0}, "frequency_below_which_heat_is_carried_in_100_nm_grains_cm-1": {"50%": 61, "90%": 200}, "percent_of_heat_by_the_lowest_three_branches_in_100_nm_grains": 62, "lattice_thermal_diffusivity_mm2_per_s": 2.1, "isochoric_heat_capacity_MJ_per_m3_K": 2.2, "heat_carriers": {"median_free_path_nm": 31, "median_speed_km_per_s": 2.7, "median_lifetime_ps": 12, "percent_of_heat_capacity_that_carries_half_the_heat": 1.0}, "frequency_below_which_heat_is_carried_cm-1": {"50%": 49, "90%": 161}, "percent_of_heat_by_frequency_cm-1": {"0 to 25": 15, "25 to 50": 36, "50 to 75": 24, "75 to 100": 7, "100 to 125": 5, "125 to 150": 3, "150 to 175": 2, "175 to 200": 2, "200 to 225": 2, "over 225": 5}, "percent_of_heat_by_branch": {"1": 22, "2": 32, "3": 19, "4": 5, "5": 3, "6": 2, "7 to 48": 17}, "modes_that_carry_the_most_heat": [{"branch": 2, "at": "q = (0, 1/7, 0)", "equivalent_wavevectors": 2, "frequency_cm-1": 23, "speed_km_per_s": 3.2, "lifetime_ps": 90, "percent_of_heat": 2.9}, {"branch": 1, "at": "q = (0, 0, 1/9)", "equivalent_wavevectors": 2, "frequency_cm-1": 22, "speed_km_per_s": 3.1, "lifetime_ps": 89, "percent_of_heat": 2.7}, {"branch": 2, "at": "q = (1/7, 0, 0)", "equivalent_wavevectors": 2, "frequency_cm-1": 20, "speed_km_per_s": 3.2, "lifetime_ps": 99, "percent_of_heat": 2.6}, {"branch": 3, "at": "q = (1/7, 1/7, 1/9)", "equivalent_wavevectors": 8, "frequency_cm-1": 61, "speed_km_per_s": 4.7, "lifetime_ps": 12, "percent_of_heat": 2.4}, {"branch": 2, "at": "q = (1/7, 1/7, 0)", "equivalent_wavevectors": 4, "frequency_cm-1": 30, "speed_km_per_s": 3.1, "lifetime_ps": 45, "percent_of_heat": 2.3}, {"branch": 3, "at": "q = (1/7, 0, 0)", "equivalent_wavevectors": 2, "frequency_cm-1": 32, "speed_km_per_s": 5.0, "lifetime_ps": 34, "percent_of_heat": 2.3}, {"branch": 2, "at": "q = (1/7, 1/7, 1/9)", "equivalent_wavevectors": 8, "frequency_cm-1": 29, "speed_km_per_s": 2.9, "lifetime_ps": 30, "percent_of_heat": 2.2}, {"branch": 3, "at": "q = (1/7, 0, 1/9)", "equivalent_wavevectors": 4, "frequency_cm-1": 49, "speed_km_per_s": 5.2, "lifetime_ps": 17, "percent_of_heat": 2.2}], "heat_capacity_weighted_anharmonic_linewidth_percent_of_frequency": 3.0, "cubic_forces_at_classical_thermal_displacements_percent_of_harmonic": 21, "four_phonon_percent_of_heat_carrying_phonons_scattering": 7, "tunnelling_percent_of_conductivity": 7}, "ground_state": {"method": "r²SCAN", "program": "dft", "energy_above_hull_meV_per_atom": 0, "magnetic_order": "none"}, "notes_on_the_results": {"notes": ["The conductivity would be 7% higher without four-phonon scattering, and 1% lower in the relaxation-time approximation.", "Our own correction for the longest sound waves, which phono3py's mesh samples poorly, gives 13% of the conductivity.", "The grains' walls are taken to scatter every phonon. The conductivity in grains includes 0.32 W/(m K) of tunnelling, which was calculated again with the walls' scattering added to the modes' widths. The values by axis within one grain include tunnelling.", "Tunnelling isn't calculated again for the mean values without four-phonon scattering and with one isotope of each element, but is held at 0.32 W/(m K).", "By the fitted force constants, the lowest optical mode at Γ is 64 cm⁻¹, moving the atoms mostly along a, with 48% of its kinetic energy on La, 31% on Ta and 13% on N; and the lowest mode of the waves that double the cell, at q = (0, 1/2, 0), is 28 cm⁻¹, moving the atoms mostly along a, with 57% of its kinetic energy on La, 21% on Ca and 15% on N (11% on N3). Under 40 cm⁻¹ the fit can be off by tens of cm⁻¹, and can hide a weak instability. A mode can be low because its atoms are heavy, so these shares needn't show which atom is held most loosely.", "A separate calculation of its harmonic spectrum, by frozen waves, found no imaginary mode at its own wavevectors."]}, "run_times": {"this_property": ["Drawing of randomly displaced supercells: 1 s on 4 vCPUs (AMD EPYC).", "r²SCAN single point, 82 runs: from 9 s (64 atoms, 4 k-points) to 26 s (80 atoms, 2×2×2 k-mesh) on 16 vCPUs (AMD EPYC), summing to 18 min.", "r²SCAN single point, 8 runs: from 18 s (48 atoms, 4 k-points) to 27 s (80 atoms, 2 k-points) on 4 vCPUs (AMD EPYC), summing to 2.9 min.", "r²SCAN DFPT permittivity and Born charges with their ground state (16 atoms, 48 k-points, further k-points of its own for the field's response): 27 s on 16 vCPUs (AMD EPYC).", "phono3py and FourPhonon, phonon Boltzmann transport with three-phonon scattering and randomly sampled four-phonon processes, after a fit of force constants to given forces (16 atoms, 441 three-phonon q-points): 3.3 min on 16 vCPUs (AMD EPYC).", "Together these used 6.1 vCPU-hours."]}}